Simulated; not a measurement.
{"formula": "Ca2Mg5As3N2", "space_group": "I4/mmm", "property": "optical response and colour of a metal", "method": {"name": "r²SCAN", "program": "dft", "known_error": "In our tests on 21 metals, its reflectance near 633 nm missed the measured one by 4 percentage points in the median, but by 19 to 28 in copper, TiN and AuAl₂, and in an earlier test by 38 in VN."}, "notes": ["The spectrum is that of independent particles, without local fields or spin–orbit coupling. The free electrons' damping isn't calculated, but taken as 0.1 eV. The transitions between bands are smeared by 0.1 eV, and their lifetimes, which would smooth peaks and dips, are left out.", "A reflectance is a flat surface's at normal incidence, and the colour is that of its mirror reflection in daylight. They and ε are means over polarisations. The film is free-standing and has that mean ε, and the sunlight is AM1.5G. The sphere is far smaller than the wavelength, and a value for a range is a mean over photon energy. The dip is the lowest clear local minimum from 390 to 750 nm, and its place is only rough.", "The lowest plasmon is taken as the first energy at which ε₁ rises through zero with an ε₂ under 2, or under 5 if that zero is sharp. The strongest peak of energy loss can lie far higher. Over 8 eV ε₁ often grazes zero, so the plasmon can be many eV wide, and another zero could have counted. Its energy hasn't been tested against measurement."], "values": {"unscreened_plasma_energy_of_free_electrons_eV": 2.22, "least_unscreened_plasma_energy_over_polarisations_eV": 1.59, "polarisation_of_plasmon_and_onset": "across c", "lowest_plasmon_eV": 14.83, "interband_onset_eV": null, "reflectance_percent": {"450 nm": 26, "550 nm": 19, "633 nm": 14, "650 nm": 13}, "permittivity_at_633_nm": {"ε1": 4.7, "ε2": 0.74}, "dip_in_reflectance": {"wavelength_nm": 740, "reflectance_percent": 10}, "interband_ε2": {"0.5 eV": 15, "0.75 eV": 9.2, "1 eV": 7.7, "1.25 eV": 4.1, "1.5 eV": 2.6, "2 eV": 0.62, "3 eV": 3.0, "5 eV": 9.5}, "colour_CIELAB": {"L*": 50, "a*": -2, "b*": -13, "C*": 13}, "sunlight_absorbed_by_an_opaque_piece_percent": 73, "daylight_through_a_10_nm_film_percent": 85, "width_of_hyperbolic_range_eV": 0.0, "absorption_of_a_small_sphere_in_water_um2_per_um3": {"400 to 700 nm": 2.5, "700 to 1350 nm": 13}, "mean_interband_ε2_from_800_to_2500_nm": 7.1}, "structure": {"cell": {"a": 4.221, "c": 23.569}, "sites": [["Ca", "4e", 0, 0, 0.1943], ["Mg", "2a", 0, 0, 0], ["Mg", "8g", 0, 0.5, 0.0912], ["As", "2b", 0, 0, 0.5], ["As", "4e", 0, 0, 0.3243], ["N", "4e", 0, 0, 0.0883]], "relaxed_in": "r²SCAN", "starting_structure": "a calculated one from the Alexandria database"}, "ground_state": {"method": "r²SCAN", "program": "dft", "energy_above_hull_meV_per_atom": 55, "magnetic_order": "none"}, "notes_on_the_results": {"notes": ["The free electrons' plasma energy is 2.22 eV (2.5 across c and 1.6 along c). The plasmon is given for light polarised across c, where the crystal conducts best. That polarisation's ε₁ first rises through zero at 1.34 eV, but with an ε₂ of 2.4 that is too damped to count as a plasmon. With such a loss a zero counts only if its width is under a fifth of its energy, and this one's width is 0.28 eV, which depends on the assumed damping. The lowest zero that is sharp, or has little loss, is the plasmon at 14.83 eV.", "Up to 8 eV, the mean ε₂ of the transitions between bands has a local peak of 12 at 5.6 eV. For light polarised across c, the ε₂ of the transitions between bands is already over 1 at 0.3 eV, the lowest energy that is looked at, so no onset is given. But it falls under 1 higher up. Counting only energies below 5 eV, it stays there longest from 1.82 eV, and that stretch ends at 2.50 eV. A clear window, in which it stays under 1 just above the plasmon, is looked for only where the plasmon lies under 5 eV.", "At 633 nm, depending on the polarisation, it reflects 13% across c and 16% along c, a contrast of 3 points.", "Between 0.5 and 5 eV, a small sphere of it in water absorbs with its most prominent peak at 1.24 eV, where its cross-section for each volume is 25 μm² per μm³ and ε is −2.0 + 3.5i for the polarisation that absorbs most. By 5 eV that cross-section has risen further, to 34. The sphere's plasmon needs ε₁ near −3.5 and a small ε₂.", "From 0.71 eV to 1.34 eV, ε₁ is negative for one polarisation and positive for another. But to count as hyperbolic it has to be larger in size than ε₂ in both, and no such range is 0.05 eV wide. Within that stretch it comes nearest at 1.27 eV, where ε is −1.4 + 3.0i across c and 2.7 + 6.2i along c."]}, "run_times": {"this_property": ["r²SCAN single point with independent-particle optics (12 atoms, 288 k-points, 135 bands, k·p interpolation between the k-points): 2.2 min on 4 vCPUs (Intel Xeon)."]}}